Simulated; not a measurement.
{"formula": "CuCr4VSe8", "space_group": "F-43m", "property": "infrared spectrum", "method": {"name": "r²SCAN, from the harmonic vibrations at Γ and the Born charges, with those charges from Berry phases, and with the electronic permittivity in HSE06", "program": "dft", "known_error": "In our tests of r²SCAN on 200 measured infrared and Raman lines of 41 crystals, half of the frequencies were within 1.6% and nine in ten within 7%, soft ones worst, but no intensity was compared with a measurement; none of those tests was on a magnet."}, "notes": ["By symmetry, the optical modes are 3A1 + 3E, seen in Raman spectra alone; 7T2, seen in both Raman and infrared spectra; and 3T1, seen in neither.", "Only a few kinds of bond are examined in naming a mode's motion, so it may also stretch others.", "The lines are at their harmonic, transverse frequencies. Stability away from Γ wasn't calculated. Intensities are areas, averaged over directions and for a mole of the formula as it's written. A relative one has the largest as 100, and is null where symmetry forbids the line. Only the main shares of the kinetic energy are given.", "The remaining notes are on the crystal's structure and ground state.", "r²SCAN can choose the wrong magnetic order, or give one to a crystal that really has none."], "caution": "The crystal's structure or ground state is in some doubt; see the notes after the results.", "values": {"infrared_active_lines": 7, "strongest_line_cm-1": 251, "its_intensity_km_per_mol": 1636, "total_intensity_km_per_mol": 3741, "highest_polar_longitudinal_frequency_cm-1": 301, "lines": [{"frequency_cm-1": 96, "symmetry": "T1", "relative_intensity": null, "raman_active": false, "kinetic_energy": "Se 72%, Cr 28%"}, {"frequency_cm-1": 97, "symmetry": "T2", "relative_intensity": 5, "raman_active": true, "kinetic_energy": "Se 48%, Cu 35%"}, {"frequency_cm-1": 109, "symmetry": "T2", "relative_intensity": 0, "raman_active": true, "kinetic_energy": "Se 52%, Cu 24%, V 22%"}, {"frequency_cm-1": 138, "symmetry": "T1", "relative_intensity": null, "raman_active": false, "kinetic_energy": "Se 99%"}, {"frequency_cm-1": 144, "symmetry": "E", "relative_intensity": null, "raman_active": true, "kinetic_energy": "Se 96%"}, {"frequency_cm-1": 147, "symmetry": "E", "relative_intensity": null, "raman_active": true, "kinetic_energy": "Se 79%, Cr 21%"}, {"frequency_cm-1": 164, "symmetry": "T2", "relative_intensity": 9, "raman_active": true, "kinetic_energy": "Se 81%"}, {"frequency_cm-1": 188, "symmetry": "T2", "relative_intensity": 0, "raman_active": true, "kinetic_energy": "Se 71%, Cu 19%", "motion": "stretches Cu–Se"}, {"frequency_cm-1": 205, "symmetry": "A1", "relative_intensity": null, "raman_active": true, "kinetic_energy": "Se 91%"}, {"frequency_cm-1": 221, "symmetry": "A1", "relative_intensity": null, "raman_active": true, "kinetic_energy": "Se 99%"}, {"frequency_cm-1": 233, "symmetry": "E", "relative_intensity": null, "raman_active": true, "kinetic_energy": "Cr 75%, Se 25%"}, {"frequency_cm-1": 236, "symmetry": "T1", "relative_intensity": null, "raman_active": false, "kinetic_energy": "Cr 71%, Se 29%"}, {"frequency_cm-1": 251, "symmetry": "T2", "relative_intensity": 100, "raman_active": true, "kinetic_energy": "Cr 74%, Se 25%"}, {"frequency_cm-1": 275, "symmetry": "T2", "relative_intensity": 76, "raman_active": true, "kinetic_energy": "Cr 44%, Se 37%, V 19%", "motion": "stretches V–Se"}, {"frequency_cm-1": 284, "symmetry": "A1", "relative_intensity": null, "raman_active": true, "kinetic_energy": "Cr 90%"}, {"frequency_cm-1": 285, "symmetry": "T2", "relative_intensity": 38, "raman_active": true, "kinetic_energy": "V 47%, Cr 34%, Se 19%", "motion": "stretches V–Se"}]}, "structure": {"cell": {"a": 10.51}, "sites": [["Cu", "4a", 0, 0, 0], ["Cr", "16e", 0.6281, 0.6281, 0.6281], ["V", "4c", 0.25, 0.25, 0.25], ["Se", "16e", 0.3837, 0.3837, 0.3837], ["Se", "16e", 0.8671, 0.8671, 0.8671]], "relaxed_in": "r²SCAN", "starting_structure": "a calculated one from the Open Quantum Materials Database"}, "ground_state": {"method": "r²SCAN", "program": "dft", "energy_above_hull_meV_per_atom": 19, "magnetic_order": "ferromagnetic"}, "notes_on_the_results": {"notes": ["The DFT code puts the error of ε∞ from its k-points at 0.31, or 2.5% of its mean, which is within the 5% that we allow. In our tests HSE06's electronic permittivity was 5% below the measured one in MnO, and 7 to 25% below PBEsol+U's in four oxides.", "The Born charges, as means over directions and each element's atoms, are 0.66 for Cu, 2.47 for Cr, 4.27 for V and −1.85 for Se. A line's dipole needn't follow from the mean Born charges, since their principal values run from 1.98 to 3.43 for Cr and from −3.13 to −0.74 for Se. A flat surface's strongest phonon polariton, at which the permittivity is −1, lies at 299 cm⁻¹, and most of its motion is that of lines of higher frequency than the one at 251 cm⁻¹.", "The remaining notes are on the crystal's structure and ground state.", "Without a U, the gap in r²SCAN of a compound with moments on an open d shell can be several times too narrow."]}, "run_times": {"this_property": ["r²SCAN finite-difference Γ-point phonons with their ground state (14 atoms, 5×5×5 k-mesh, spin-polarised): 3.7 min on 16 vCPUs (Intel Xeon).", "r²SCAN single point with Berry-phase polarisation (14 atoms, 5×5×5 k-mesh, spin-polarised): 33 s on 4 vCPUs (Intel Xeon).", "r²SCAN single point with Berry-phase polarisation, 8 runs (14 atoms, 5×5×5 k-mesh, spin-polarised): 24 to 78 s each on 16 vCPUs (Intel Xeon), summing to 6.0 min.", "HSE06 single point (14 atoms, 3×3×3 k-mesh, spin-polarised): 34 s on 16 vCPUs (Intel Xeon).", "HSE06 DFPT permittivity and Born charges with their ground state (14 atoms, 3×3×3 k-mesh, 6×6×6 k-mesh for the field's response in a reduced basis, 2×2×2 k-mesh for the exact exchange in that response, spin-polarised): 21 min on 32 vCPUs (Intel Xeon).", "Together these used 14 vCPU-hours."]}}